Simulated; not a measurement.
{"formula": "BaY(PO4)2", "space_group": "C2/m", "property": "infrared spectrum", "method": {"name": "r²SCAN, from the harmonic vibrations at Γ and the Born charges, with those charges from Berry phases, and with the electronic permittivity in HSE06", "program": "dft", "known_error": "In our tests of r²SCAN on 200 measured infrared and Raman lines of 41 crystals, half of the frequencies were within 1.6% and nine in ten within 7%, soft ones worst, but no intensity was compared with a measurement; none of those tests was on a magnet."}, "notes": ["In our tests HSE06's electronic permittivity was 5% below the measured one in MnO, and 7 to 25% below PBEsol+U's in four oxides.", "By symmetry, the optical modes are 9Ag + 6Bg, seen in Raman spectra alone; and 7Au + 11Bu, seen in infrared spectra alone.", "Only a few kinds of bond are examined in naming a mode's motion, so it may also stretch others.", "The lines are at their harmonic, transverse frequencies. Stability away from Γ wasn't calculated. Intensities are areas, averaged over directions and for a mole of the formula as it's written. A relative one has the largest as 100, and is null where symmetry forbids the line. Brackets give the direction of the field that is absorbed. Only the main shares of the kinetic energy are given.", "The remaining notes are on the crystal's structure and ground state.", "Where the moments lie on non-metals, the gap in r²SCAN can be far narrower than a hybrid functional's.", "r²SCAN can choose the wrong magnetic order, or give one to a crystal that really has none."], "caution": "The crystal's structure or ground state is in some doubt; see the notes after the results.", "structure": {"cell": {"a": 9.382, "b": 5.444, "c": 7.504, "beta": 95.67}, "sites": [["Ba", "2a", 0, 0, 0], ["Y", "2c", 0, 0, 0.5], ["P", "4i", 0.3462, 0, 0.7564], ["O", "4i", 0.183, 0, 0.7182], ["O", "4i", 0.3731, 0, 0.9666], ["O", "8j", 0.0887, 0.2679, 0.3155]], "relaxed_in": "r²SCAN", "starting_structure": "a calculated one from the Alexandria database"}, "values": {"infrared_active_lines": 18, "strongest_line_cm-1": 1064, "its_intensity_km_per_mol": 2544, "total_intensity_km_per_mol": 11521, "highest_polar_longitudinal_frequency_cm-1": 1186, "lines": [{"frequency_cm-1": 47, "symmetry": "Bg", "relative_intensity": null, "raman_active": true, "kinetic_energy": "O 100%", "motion": "turns PO₄ groups"}, {"frequency_cm-1": 61, "symmetry": "Bu (⊥ b)", "relative_intensity": 1, "raman_active": false, "kinetic_energy": "Ba 62%, Y 18%, O 16%"}, {"frequency_cm-1": 75, "symmetry": "Au (∥ b)", "relative_intensity": 0, "raman_active": false, "kinetic_energy": "O 96%", "motion": "turns PO₄ groups"}, {"frequency_cm-1": 96, "symmetry": "Au (∥ b)", "relative_intensity": 2, "raman_active": false, "kinetic_energy": "Ba 59%, Y 19%, O 18%"}, {"frequency_cm-1": 123, "symmetry": "Bg", "relative_intensity": null, "raman_active": true, "kinetic_energy": "O 91%", "motion": "turns PO₄ groups"}, {"frequency_cm-1": 124, "symmetry": "Ag", "relative_intensity": null, "raman_active": true, "kinetic_energy": "O 82%, P 18%", "motion": "shifts PO₄ groups"}, {"frequency_cm-1": 135, "symmetry": "Bu (⊥ b)", "relative_intensity": 3, "raman_active": false, "kinetic_energy": "O 56%, Ba 33%"}, {"frequency_cm-1": 139, "symmetry": "Au (∥ b)", "relative_intensity": 0, "raman_active": false, "kinetic_energy": "O 95%", "motion": "turns PO₄ groups"}, {"frequency_cm-1": 145, "symmetry": "Bu (⊥ b)", "relative_intensity": 4, "raman_active": false, "kinetic_energy": "O 54%, Ba 37%"}, {"frequency_cm-1": 185, "symmetry": "Bg", "relative_intensity": null, "raman_active": true, "kinetic_energy": "O 84%, P 16%", "motion": "shifts PO₄ groups"}, {"frequency_cm-1": 210, "symmetry": "Bu (⊥ b)", "relative_intensity": 15, "raman_active": false, "kinetic_energy": "Y 57%, O 37%"}, {"frequency_cm-1": 215, "symmetry": "Au (∥ b)", "relative_intensity": 23, "raman_active": false, "kinetic_energy": "Y 55%, O 38%"}, {"frequency_cm-1": 231, "symmetry": "Ag", "relative_intensity": null, "raman_active": true, "kinetic_energy": "O 62%, P 38%", "motion": "shifts PO₄ groups"}, {"frequency_cm-1": 244, "symmetry": "Ag", "relative_intensity": null, "raman_active": true, "kinetic_energy": "O 89%", "motion": "turns PO₄ groups"}, {"frequency_cm-1": 262, "symmetry": "Bu (⊥ b)", "relative_intensity": 47, "raman_active": false, "kinetic_energy": "Y 69%, O 27%", "motion": "stretches Y–O"}, {"frequency_cm-1": 368, "symmetry": "Bu (⊥ b)", "relative_intensity": 11, "raman_active": false, "kinetic_energy": "O 94%", "motion": "bends PO₄ groups"}, {"frequency_cm-1": 376, "symmetry": "Au (∥ b)", "relative_intensity": 0, "raman_active": false, "kinetic_energy": "O 100%", "motion": "bends PO₄ groups"}, {"frequency_cm-1": 392, "symmetry": "Bg", "relative_intensity": null, "raman_active": true, "kinetic_energy": "O 100%", "motion": "bends PO₄ groups"}, {"frequency_cm-1": 414, "symmetry": "Ag", "relative_intensity": null, "raman_active": true, "kinetic_energy": "O 100%", "motion": "bends PO₄ groups"}, {"frequency_cm-1": 478, "symmetry": "Bu (⊥ b)", "relative_intensity": 49, "raman_active": false, "kinetic_energy": "O 64%, P 33%", "motion": "bends PO₄ groups"}, {"frequency_cm-1": 521, "symmetry": "Bu (⊥ b)", "relative_intensity": 0, "raman_active": false, "kinetic_energy": "O 64%, P 34%", "motion": "bends PO₄ groups"}, {"frequency_cm-1": 537, "symmetry": "Ag", "relative_intensity": null, "raman_active": true, "kinetic_energy": "O 67%, P 33%", "motion": "bends PO₄ groups"}, {"frequency_cm-1": 560, "symmetry": "Ag", "relative_intensity": null, "raman_active": true, "kinetic_energy": "O 82%, P 18%", "motion": "bends PO₄ groups"}, {"frequency_cm-1": 563, "symmetry": "Au (∥ b)", "relative_intensity": 2, "raman_active": false, "kinetic_energy": "O 64%, P 34%", "motion": "bends PO₄ groups"}, {"frequency_cm-1": 564, "symmetry": "Bg", "relative_intensity": null, "raman_active": true, "kinetic_energy": "O 66%, P 34%", "motion": "bends PO₄ groups"}, {"frequency_cm-1": 877, "symmetry": "Bu (⊥ b)", "relative_intensity": 63, "raman_active": false, "kinetic_energy": "O 67%, P 32%", "motion": "stretches P–O antisymmetrically"}, {"frequency_cm-1": 886, "symmetry": "Ag", "relative_intensity": null, "raman_active": true, "kinetic_energy": "O 71%, P 29%", "motion": "stretches P–O"}, {"frequency_cm-1": 984, "symmetry": "Bu (⊥ b)", "relative_intensity": 60, "raman_active": false, "kinetic_energy": "O 97%", "motion": "stretches P–O"}, {"frequency_cm-1": 1046, "symmetry": "Ag", "relative_intensity": null, "raman_active": true, "kinetic_energy": "O 75%, P 25%", "motion": "stretches P–O"}, {"frequency_cm-1": 1054, "symmetry": "Bu (⊥ b)", "relative_intensity": 73, "raman_active": false, "kinetic_energy": "O 60%, P 40%", "motion": "stretches P–O antisymmetrically"}, {"frequency_cm-1": 1064, "symmetry": "Au (∥ b)", "relative_intensity": 100, "raman_active": false, "kinetic_energy": "O 58%, P 42%", "motion": "stretches P–O antisymmetrically"}, {"frequency_cm-1": 1074, "symmetry": "Bg", "relative_intensity": null, "raman_active": true, "kinetic_energy": "O 60%, P 40%", "motion": "stretches P–O antisymmetrically"}, {"frequency_cm-1": 1082, "symmetry": "Ag", "relative_intensity": null, "raman_active": true, "kinetic_energy": "O 72%, P 28%", "motion": "stretches P–O antisymmetrically"}]}, "ground_state": {"method": "r²SCAN", "program": "dft", "energy_above_hull_meV_per_atom": 127, "magnetic_order": "ferromagnetic", "kind_of_order_is_decided_in_this_method": false}, "notes_on_the_results": {"notes": ["The Born charges, as means over directions and each element's atoms, are 2.43 for Ba, 4.84 for Y, 3.72 for P and −1.84 for O. A line's dipole needn't follow from the mean Born charges, since their principal values run from 1.62 to 2.93 for Ba, from 3.81 to 6.75 for Y, from 2.41 to 4.97 for P and from −4.68 to −0.27 for O.", "The remaining notes are on the crystal's structure and ground state.", "The crystal's relaxation began in space group P-3m1 with 12 atoms in the primitive cell, and didn't keep that symmetry.", "The magnetic order is undecided, since the lowest states are too close to rank with confidence.", "The gap depends on the order: in r²SCAN and on the same k-points, another state, with opposed spins and no net moment, has a gap that is 0.16 eV wider."]}, "run_times": {"this_property": ["r²SCAN finite-difference Γ-point phonons with their ground state (12 atoms, 120 k-points, spin-polarised): 4.4 min on 16 vCPUs (Intel Xeon).", "r²SCAN single point with Berry-phase polarisation, 23 runs (12 atoms, 245 k-points, spin-polarised): 7 to 39 s each on 16 vCPUs, summing to 8.4 min.", "HSE06 single point (12 atoms, 48 k-points, spin-polarised): 44 s on 16 vCPUs (Intel Xeon).", "HSE06 DFPT permittivity and Born charges with their ground state (12 atoms, 48 k-points, further k-points of its own for the field's response, spin-polarised): 5.5 min on 32 vCPUs (Intel Xeon).", "Together these used 6.6 vCPU-hours."]}}